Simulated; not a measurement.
{"formula": "Au2Pb", "space_group": "Fd-3m", "property": "phonon-limited electrical resistivity", "method": {"name": "An attempt at harmonic phonons and their coupling to the electrons by linear response in PBEsol, with spin–orbit coupling", "program": "dft", "known_error": "In our tests on 16 heavy metals it gave 0.6 to 1.3 times the measured resistivities, and typically 0.85 times."}, "notes": ["The second relaxation has no spin–orbit coupling.", "It's in PBEsol since we don't run r²SCAN's linear response with spin–orbit coupling.", "The remaining notes are on the crystal's structure and ground state.", "A real form can lie above another if it is made at high pressure or temperature. DFT can also misrank two forms, as r²SCAN puts rutile above anatase, and hcp Co above bcc."], "caution": "The crystal's structure or ground state is in some doubt; see the notes after the results.", "structure": {"origin_choice": 2, "cell": {"a": 8.043}, "sites": [["Au", "16c", 0, 0, 0], ["Pb", "8b", 0.375, 0.375, 0.375]], "relaxed_in": "r²SCAN", "starting_structure": "a measured one from the Crystallography Open Database"}, "values": {"resistivity_300K_microohm_cm": null}, "ground_state": {"method": "r²SCAN", "program": "dft", "energy_above_hull_meV_per_atom": 14, "magnetic_order": "none"}, "notes_on_the_results": {"notes": ["No value is given. In PBEsol it has an imaginary harmonic phonon, of 3.6i meV at Γ. The crystal may distort, or be held by its atoms' own motion, or the functional may be wrong. A mode this small can also come from too few k-points. Over the three modes of that frequency, Au has 100% of the atoms' mean square displacement. Of the mean square motion between Au and its nearest neighbours (Au), nearly all is across the bonds. For the linear response, the crystal was first relaxed again in PBEsol, where its volume is 3.3% smaller.", "The remaining notes are on the crystal's structure and ground state.", "Another structure of this formula, one from the Materials Project in space group Pbcn, lies 6 meV per atom below the crystal."]}, "run_times": {"this_property": ["PBEsol single point, 2 runs (6 atoms): 4 s (4×4×4 k-mesh) and 7 s (8×8×8 k-mesh) on 4 vCPUs (Intel Xeon).", "PBEsol relaxation, 2 runs (6 atoms): 6 s (5×5×5 k-mesh, 5 steps) and 12 s (9×9×9 k-mesh, 4 steps) on 4 vCPUs (Intel Xeon).", "PBEsol+SOC DFPT electron–phonon coupling with its ground state, Boltzmann resistivity and Eliashberg equations, stopped early after an imaginary phonon (6 atoms, 6×6×6 k-mesh, 2×2×2 q-mesh): 2.0 min on 60 vCPUs (Intel Xeon).", "Together these used 2.1 vCPU-hours."]}}